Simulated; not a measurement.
{"material": "amorphous Si₇₇Al₁₂P₁₁ oxide", "family": "silicate glasses and oxynitrides", "design": {"base": "Si", "second": "Al", "second_percent": 12, "third": "P", "third_percent": 11, "fourth": null, "fourth_percent": 0, "nitrogen": 0}, "nominal_atomic_percent": {"Al": 4.01, "O": 66.61, "P": 3.67, "Si": 25.71}, "method": "One cell of this glass, which learned potentials quenched from the melt and DFT then relaxed. One cell's values scatter about the glass's. Springs kept the hot anions from pairing. So fast a quench leaves more disorder than a real glass has, and the composition may really crystallise or unmix. VASP then calculated the cells in r²SCAN+rVV10 at one k-point, without spin. A cell counts as relaxed if no force is over 0.15 eV/Å. A learned potential proposes how the ions follow a strain or a field, and directions in which it slides are pinned. That can leave one cell's modulus a fifth too high. The moduli are Voigt's averages, an upper bound. Neighbours are counted within 1.32 times the cation's usual distance to its three nearest anions, and their means are over the cations. The mean bond length averages each kind of bond's median. The formation energy is from the elements' crystals and molecules, whose runs had their own cutoff and k-meshes, with no correction. The electrons' responses are plain r²SCAN's. The spectrum is of independent electrons on a finer mesh, with the empty bands raised by HSE06's shift. Tauc's line is fitted where α is 30,000 to 200,000 per cm, and no gap is given where it ends well below the cells' lowest transitions. The index is at 633 nm, from ε∞ in a finite field, with that spectrum's dispersion.", "check_against_measurements": {"summary": "Against measurements on dense films and bulk glasses of oxides and oxynitrides, this method's mean error, and its root-mean-square error in a change, were: density 1% low and 5% (45 cases); Young's modulus 18% low and 21% (29 cases); index 1% high and 3% (34 cases); dielectric constant κ 3% low and 37% (76 cases); Tauc gap 13% low and 23% (31 cases, and 1 with no value). Over amorphous materials of all sorts, they were 1% high and 2% for 50 bond lengths, and 1% high and 13% for 53 coordination numbers. No formation energy or thermal conductivity was compared.", "properties": {"density": {"bar": "met", "least_change_taken_as_resolved": "12%"}, "Young's modulus": {"bar": "missed, with an error in a change of 21% (23% among films), against a bar of 11% and 64% for predicting no change", "least_change_taken_as_resolved": "26%"}, "refractive index": {"bar": "missed, with an error in a change of 4.1% among films, against a bar of 3.5% and 19% for predicting no change", "least_change_taken_as_resolved": "7%"}, "dielectric constant κ": {"bar": "missed, with an error in a change of 37% (45% among films), against a bar of 15% and 90% for predicting no change", "least_change_taken_as_resolved": "57%"}, "Tauc gap": {"bar": "missed, with an error in a change of 23%, against a bar of 9% and 39% for predicting no change", "least_change_taken_as_resolved": "26%"}, "mean bond length": {"bar": "missed, with an error in a change of 2.7% among films, against a bar of 2% and 22% for predicting no change", "least_change_taken_as_resolved": "4%"}, "mean coordination number": {"bar": "missed, with an error in a change of 13% (15% among films), against a bar of 10% and 69% for predicting no change", "least_change_taken_as_resolved": "17%"}}}, "atoms_in_the_cell": {"Al": 4, "O": 68, "P": 4, "Si": 26}, "density_g_per_cm3": 2.242, "youngs_modulus_gpa": 71.352, "mean_coordination": 4.029, "mean_bond_length_angstrom": 1.629, "formation_energy_ev_per_atom": -2.894, "static_dielectric_constant": 3.868, "refractive_index": 1.461, "tauc_gap_ev": 7.414, "bulk_modulus_gpa": 38.547, "shear_modulus_gpa": 29.942, "electronic_dielectric_constant": 2.112, "hse06_gap_between_levels_at_gamma_ev": 5.932, "failures": [], "structure_from_the_learned_potential": {"cubic_cell_side_angstrom": 11.499, "positions_angstrom": {"Al": [[5.856, 3.591, 1.972], [3.18, 2.34, 5.78], [0.952, 4.147, 0.426], [1.074, 10.396, 2.871]], "O": [[6.419, 2.646, 3.259], [8.775, 7.783, 8.173], [9.121, 0.354, 4.422], [6.348, 9.625, 0.501], [4.739, 10.987, 2.013], [5.522, 2.476, 0.589], [6.488, 2.96, 9.811], [1.381, 8.096, 0.29], [0.062, 8.156, 8.259], [5.581, 8.995, 3.553], [3.546, 6.742, 11.081], [7.303, 5.52, 8.866], [0.978, 7.031, 2.671], [9.941, 9.88, 7.319], [1.957, 9.913, 7.339], [4.098, 5.978, 6.315], [11.129, 5.033, 3.867], [9.969, 2.179, 6.341], [4.89, 2.179, 5.437], [8.88, 4.017, 10.771], [6.768, 6.97, 4.737], [2.814, 0.267, 8.927], [9.878, 5.454, 8.676], [4.923, 4.537, 10.767], [2.863, 2.238, 1.729], [3.91, 10.616, 4.557], [9.669, 4.517, 1.738], [2.241, 0.721, 11.403], [2.338, 0.945, 6.433], [10.496, 3.008, 8.916], [6.39, 4.412, 5.2], [7.064, 4.59, 1.243], [2.626, 9.419, 2.783], [3.0, 3.635, 6.927], [8.8, 8.896, 0.269], [2.027, 5.879, 4.688], [1.141, 0.464, 2.15], [8.543, 5.286, 3.963], [8.495, 6.413, 0.115], [4.699, 11.42, 10.879], [9.616, 2.858, 3.836], [3.21, 8.238, 4.972], [8.321, 5.789, 6.51], [1.643, 4.533, 2.289], [2.012, 7.301, 7.016], [8.145, 10.588, 2.239], [10.194, 7.677, 10.174], [11.308, 4.801, 10.843], [11.416, 9.42, 2.117], [10.516, 7.239, 1.102], [2.452, 8.461, 9.421], [3.442, 5.407, 8.815], [0.283, 0.28, 8.091], [6.459, 11.406, 4.056], [7.564, 8.01, 2.342], [2.542, 2.955, 4.229], [4.305, 4.25, 2.478], [5.468, 4.113, 7.738], [10.219, 10.097, 9.635], [8.001, 9.366, 4.541], [8.075, 3.183, 7.897], [3.73, 9.229, 0.183], [1.41, 10.167, 4.642], [4.075, 2.269, 10.061], [2.426, 4.359, 11.121], [9.22, 0.796, 8.411], [0.598, 2.438, 0.739], [7.555, 2.108, 5.483]], "P": [[2.782, 9.556, 4.31], [1.677, 1.453, 1.143], [9.508, 7.557, 11.475], [5.26, 3.032, 10.722]], "Si": [[10.309, 11.095, 8.329], [3.461, 0.749, 10.271], [1.044, 5.633, 3.442], [6.225, 2.798, 4.843], [1.59, 8.491, 8.029], [7.488, 5.575, 5.15], [6.851, 3.993, 8.54], [9.447, 2.303, 7.889], [3.486, 5.288, 10.409], [10.077, 8.732, 8.625], [7.676, 9.306, 1.363], [10.183, 4.334, 9.804], [2.77, 8.151, 10.964], [8.579, 6.194, 8.062], [9.721, 4.395, 3.36], [9.07, 1.886, 5.019], [8.493, 4.819, 0.628], [1.821, 0.023, 7.618], [0.387, 8.012, 1.54], [2.951, 3.504, 2.816], [7.007, 8.265, 3.856], [2.834, 6.801, 5.757], [8.0, 10.85, 3.86], [3.999, 4.747, 7.425], [5.199, 10.569, 3.514], [4.877, 10.292, 0.538]]}}, "structure_relaxed_by_dft": {"cubic_cell_side_angstrom": 11.494, "positions_angstrom": {"Al": [[5.865, 3.587, 1.972], [3.171, 2.342, 5.769], [0.955, 4.155, 0.438], [1.06, 10.396, 2.888]], "O": [[6.422, 2.634, 3.255], [8.752, 7.783, 8.225], [9.123, 0.354, 4.399], [6.324, 9.616, 0.499], [4.717, 10.997, 2.008], [5.514, 2.482, 0.593], [6.483, 2.958, 9.818], [1.368, 8.083, 0.305], [0.054, 8.142, 8.227], [5.576, 8.998, 3.531], [3.541, 6.746, 11.081], [7.29, 5.509, 8.887], [0.956, 7.024, 2.682], [9.916, 9.87, 7.321], [1.962, 9.908, 7.34], [4.115, 5.976, 6.318], [11.145, 5.006, 3.877], [9.97, 2.167, 6.336], [4.88, 2.18, 5.428], [8.892, 3.993, 10.768], [6.751, 6.967, 4.727], [2.8, 0.29, 8.917], [9.862, 5.447, 8.68], [4.924, 4.54, 10.77], [2.87, 2.239, 1.733], [3.907, 10.611, 4.553], [9.679, 4.53, 1.742], [2.246, 0.744, 11.397], [2.336, 0.941, 6.413], [10.509, 3.003, 8.902], [6.395, 4.404, 5.197], [7.072, 4.576, 1.238], [2.613, 9.41, 2.783], [2.996, 3.633, 6.919], [8.771, 8.869, 0.238], [2.049, 5.876, 4.684], [1.169, 0.451, 2.137], [8.561, 5.299, 3.984], [8.511, 6.393, 0.085], [4.693, 11.426, 10.866], [9.605, 2.86, 3.833], [3.21, 8.239, 4.968], [8.294, 5.805, 6.525], [1.654, 4.538, 2.281], [2.026, 7.296, 7.013], [8.144, 10.574, 2.217], [10.219, 7.672, 10.177], [11.312, 4.803, 10.841], [11.398, 9.42, 2.135], [10.495, 7.248, 1.11], [2.425, 8.455, 9.428], [3.443, 5.399, 8.815], [0.276, 0.281, 8.067], [6.459, 11.407, 4.04], [7.556, 7.992, 2.325], [2.536, 2.96, 4.223], [4.317, 4.253, 2.475], [5.465, 4.101, 7.739], [10.237, 10.093, 9.634], [7.998, 9.36, 4.52], [8.077, 3.179, 7.897], [3.7, 9.246, 0.182], [1.415, 10.162, 4.655], [4.073, 2.285, 10.058], [2.43, 4.353, 11.128], [9.212, 0.794, 8.409], [0.606, 2.448, 0.758], [7.553, 2.099, 5.487]], "P": [[2.784, 9.552, 4.306], [1.685, 1.459, 1.146], [9.511, 7.547, 11.462], [5.257, 3.039, 10.726]], "Si": [[10.302, 11.088, 8.322], [3.457, 0.764, 10.258], [1.054, 5.628, 3.447], [6.225, 2.79, 4.841], [1.589, 8.483, 8.025], [7.481, 5.581, 5.152], [6.846, 3.98, 8.54], [9.45, 2.299, 7.883], [3.484, 5.289, 10.412], [10.076, 8.723, 8.631], [7.661, 9.292, 1.343], [10.192, 4.324, 9.799], [2.754, 8.151, 10.97], [8.559, 6.194, 8.079], [9.726, 4.398, 3.367], [9.067, 1.879, 5.012], [8.503, 4.807, 0.624], [1.82, 0.025, 7.605], [0.375, 8.013, 1.556], [2.96, 3.51, 2.812], [6.997, 8.258, 3.84], [2.852, 6.803, 5.753], [7.998, 10.846, 3.838], [3.998, 4.742, 7.424], [5.192, 10.574, 3.504], [4.86, 10.298, 0.534]]}}, "run_times": ["melt and quench on the learned potential PET-MAD-S 1.6 (with VASP's single points, to correct its pressure), 6 runs (101 to 102 atoms): 5,398 to 9,985 s each on 4 vCPUs (AMD EPYC).", "r²SCAN+rVV10 relaxation in VASP, 6 runs (101 to 102 atoms): 239 to 852 s each on 16 vCPUs (AMD EPYC, Intel Xeon).", "r²SCAN response to a field in VASP, 4 runs (101 to 102 atoms): 1,468 to 3,142 s each on 16 vCPUs (AMD EPYC).", "r²SCAN response to a field in VASP (again, by damped steps, as the Born charges had missed their sum rule), 2 runs (101 to 102 atoms): 2,243 to 3,324 s each on 16 vCPUs (AMD EPYC).", "r²SCAN+rVV10 force constants in VASP, 4 runs (101 to 102 atoms): 513 to 1,004 s each on 16 vCPUs (AMD EPYC).", "r²SCAN+rVV10 elastic constants in VASP, 6 runs (101 to 102 atoms): 736 to 1,193 s each on 16 vCPUs (AMD EPYC, Intel Xeon).", "HSE06 levels in VASP, 4 runs (101 to 102 atoms): 145 to 291 s each on 16 vCPUs (AMD EPYC).", "r²SCAN optical spectrum in VASP, 4 runs (101 to 102 atoms): 427 to 1,644 s each on 16 vCPUs (AMD EPYC, Intel Xeon)."]}